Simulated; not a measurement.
{"formula": "Pb2Bi2Te4S", "space_group": "P-3m1", "property": "Bader charges", "method": {"name": "r²SCAN+rVV10, with Bader's analysis of the density", "program": "our DFT code", "known_error": "In our tests on over 100 crystals, our DFT code's and VASP's mean charges of an element differed by 0.01 e in the median, and by about 0.3 e at most, in perchlorates, where our DFT code's match a calculation with all the electrons."}, "notes": ["Sites are numbered by element in the order of the structure's list, and are given only where an element's atoms differ by 0.05 e or more.", "A Bader charge is not an oxidation state: in a salt it's usually smaller, and in an alloy it also counts how the atoms share the space.", "Our own script averages the atoms' charges, and gives any maximum of the density on a bond between two like atoms of a non-metal or metalloid to those atoms.", "The values leave out spin–orbit coupling.", "The remaining notes are on the crystal's structure and ground state.", "The ground state's two gaps alone don't show whether spin–orbit coupling has inverted the bands.", "Without spin–orbit coupling, the gap in r²SCAN+rVV10 of a compound of Pb, Bi or Po can be far wider than the real one, as it is in PbTe and Bi₂Te₃.", "With spin–orbit coupling a gap in r²SCAN+rVV10 is usually too narrow, unless the bands are inverted, so it needn't be nearer the real one than the gap without."], "structure": {"cell": {"a": 4.394, "c": 17.651}, "sites": [["Pb", "2d", "1/3", "2/3", 0.0914], ["Bi", "2c", 0, 0, 0.3189], ["Te", "2d", "1/3", "2/3", 0.4154], ["Te", "2d", "1/3", "2/3", 0.797], ["S", "1a", 0, 0, 0]], "relaxed_in": "r²SCAN+rVV10", "starting_structure": "a calculated one, made by putting other elements into a structure from the Materials Project or the Crystallography Open Database and relaxing it with the learned potential PET-OMat"}, "values": {"mean_charges_e": {"Pb": 0.9, "Bi": 0.79, "Te": -0.58, "S": -1.04}, "charges_of_unlike_sites_e": {"Te1": -0.44, "Te2": -0.73}, "mean_basin_volumes_Å3": {"Pb": 26.0, "Bi": 27.1, "Te": 40.0, "S": 28.8}}, "ground_state": {"method": "r²SCAN+rVV10", "program": "our DFT code", "energy_above_hull_meV_per_atom": 10, "magnetic_order": "none"}, "run_times": {"this_property": ["Our DFT code, r²SCAN+rVV10 single point with Bader charges (9 atoms, 225 k-points): 31 s on 4 vCPUs (Intel Xeon)."]}}